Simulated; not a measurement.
{"conductor": "NiAl (CsCl type)", "boundary": "Σ19 (116)[1-10] symmetric tilt boundary", "disorientation_deg": 26.5, "series": ["The resistance of grain boundaries in NiAl (CsCl type): symmetric tilt about [1-10]", "The resistance of the Σ19 (116)[1-10] symmetric tilt boundary in cubic conductors"], "method": "Landauer transmission at zero bias between two semi-infinite perfect crystals, from plane-wave PAW DFT in our DFT code, in r²SCAN, PBEsol and LAK (the meta-GGA of Lebeda, Aschebrock and Kümmel), all on one structure. The junction's potential comes from a slab of 204 atoms, with about 15 Å or more of each crystal, k-points that span 38 Å or more, a Gaussian smearing of 0.1 eV and no search for lower electronic states. The program then solved that slab again with Fermi–Dirac occupations at 300 K, on k-points that it chose for an error of 1% in the resistance (55 inequivalent ones in r²SCAN, where the table of runs counts the first run's). Each crystal's potential comes from a bulk run of its own. The plane waves fade out smoothly around 480 eV in r²SCAN, 360 eV in PBEsol and 570 eV in LAK. The conductance per area, G, is averaged over the electrons' energies at 300 K, with the atoms at rest, and is summed over 458 inequivalent k-points in r²SCAN, which the program refined. With G₁ and G₂ the perfect crystals' ballistic conductances, the specific resistance is 1/G − (1/G₁ + 1/G₂)/2, a formula that takes the arriving electrons' directions to be randomised. 1 fΩ m² is 10⁻¹⁵ Ω m².", "structure_found_by": "The clean boundary is flat, ordered and at 0 K. 1,322 trials on interatomic potentials, ranked by the learned potential PET-MAD, proposed its forms, at the crystal's own composition. r²SCAN relaxed the best in a periodic bicrystal, whose boundaries are about 12 Å apart, and this is the lowest that ended soundly, or the simplest that ties with it. It was then set between two perfect crystals at r²SCAN's lattice, which were held at the offset of that bicrystal's grains, and r²SCAN relaxed the 18 Å between them again, in a slab with about 7 Å or more of each.", "tests": "On 15 ordered grain boundaries in 11 conductors, 25 Å of each crystal in the slab changed the resistance by at most 0.5%. Relaxing a region about 10 Å thicker around each of those boundaries changed its resistance by at most 2%. As a second code, SIESTA with TBtrans repeated 200 of our smaller ordered boundaries in PBEsol, on the same structures and by the same formula. Of those, 95 had a guest, and 183 were drawn at random. It gave no result on 2 more. Our DFT code's whole resistance differed from SIESTA's by a median 1.3%, and by at most 20%.", "lab_check": "We found no usable measurement of the resistance of a boundary or fault in such a compound. On elemental metals' clean boundaries this method missed its lab check, as in earlier studies, since real polycrystals resisted up to several times as much.", "results": {"r²SCAN": {"specific_resistance_fOhm_m2": 0.542, "conductance_per_fOhm_m2": 0.6439, "perfect_crystal's_ballistic_conductance_per_fOhm_m2": 0.989, "percent_of_channels_reflected": 34.9, "program's_estimate_of_the_k_sum's_error_in_the_conductance_percent": 0.5}, "PBEsol": {"specific_resistance_fOhm_m2": 0.527, "conductance_per_fOhm_m2": 0.6525, "perfect_crystal's_ballistic_conductance_per_fOhm_m2": 0.995, "percent_of_channels_reflected": 34.4, "program's_estimate_of_the_k_sum's_error_in_the_conductance_percent": 0.5}, "LAK": {"specific_resistance_fOhm_m2": 0.565, "conductance_per_fOhm_m2": 0.6332, "perfect_crystal's_ballistic_conductance_per_fOhm_m2": 0.986, "percent_of_channels_reflected": 35.8, "program's_estimate_of_the_k_sum's_error_in_the_conductance_percent": 0.6}}, "range_across_methods_as_percent_of_their_mean": 6.9, "resistivity_that_one_such_boundary_across_a_line_every_10_nm_would_add_uOhm_cm": {"r²SCAN": 5.42, "PBEsol": 5.27, "LAK": 5.65}, "copper_calculated_likewise": {"boundary": "Σ5 (210)[001] symmetric tilt boundary", "specific_resistance_fOhm_m2": {"r²SCAN": 0.142, "PBEsol": 0.14, "LAK": 0.146}, "this_boundary's_over_that": {"r²SCAN": 3.8, "PBEsol": 3.8, "LAK": 3.9}}, "the_boundary": {"about": "In r²SCAN, for the clean boundary in the periodic bicrystal. A bond joins unlike atoms within 3.1 Å. An atom is disturbed if its neighbours lie, as a root mean square, over a tenth of the shortest bond from their places in either grain.", "lattice_constants_A": [2.864, 2.864, 2.864], "energy_J_m2": 1.153, "excess_volume_A3_per_A2": 0.29, "repeat's_area_A2": 50.6, "the_boundary's_plane_is": "a glide plane", "disturbed_atoms_per_nm2": 39.6, "net_bonds_missing_per_nm2": 7.9, "shortest_distances_A": {"bicrystal": {"Al–Al": 2.57, "Al–Ni": 2.31, "Ni–Ni": 2.52}, "bulk": {"Al–Al": 2.86, "Al–Ni": 2.48, "Ni–Ni": 2.86}}}, "its_electrons": {"method": "r²SCAN", "percent_reflected_at_0.15_eV_below_the_Fermi_level_at_it_and_0.15_eV_above": [35, 35, 35]}, "structure": {"repeat_in_the_plane_A": [[4.05, 0.0, 0.0], [0.0, 12.4828, 0.0]], "lower_crystal": {"fills_the_heights_below_A": 3.397, "vectors_A": [[4.05, 0.0, 0.0], [0.0, 12.4828, 0.0], [-2.025, 1.971, 0.4646]], "atoms_A": [["Ni", 0.0, 0.493, 4.094], ["Al", 0.0, 2.135, 5.952]]}, "atoms_between_A": [["Al", 2.025, 4.763, 3.631], ["Ni", 2.025, 11.009, 3.631], ["Al", 0.0, 6.731, 4.09], ["Ni", 0.0, 0.496, 4.091], ["Al", 2.025, 8.711, 4.56], ["Ni", 2.025, 2.465, 4.548], ["Al", 0.0, 10.678, 5.029], ["Ni", 0.0, 4.425, 5.017], ["Al", 2.025, 0.17, 5.488], ["Ni", 2.025, 6.406, 5.474], ["Al", 0.0, 2.142, 5.967], ["Ni", 0.0, 8.368, 5.944], ["Al", 2.025, 4.09, 6.419], ["Ni", 2.025, 10.356, 6.435], ["Al", 0.0, 6.052, 6.857], ["Ni", 0.0, 12.336, 6.878], ["Al", 2.025, 8.066, 7.342], ["Ni", 2.025, 1.786, 7.365], ["Al", 0.0, 10.024, 7.801], ["Ni", 0.0, 3.781, 7.867], ["Ni", 2.025, 5.75, 8.239], ["Al", 2.025, 11.981, 8.279], ["Ni", 0.0, 7.658, 8.671], ["Al", 0.0, 1.472, 8.786], ["Al", 2.025, 3.47, 9.195], ["Ni", 2.025, 9.763, 9.244], ["Ni", 0.0, 11.672, 9.698], ["Al", 0.0, 5.43, 9.736], ["Al", 2.025, 7.325, 10.073], ["Ni", 2.025, 0.975, 10.171], ["Al", 0.0, 9.346, 10.449], ["Ni", 0.0, 3.182, 10.539], ["Ni", 2.025, 5.188, 11.238], ["Al", 2.025, 11.3, 11.477], ["Ni", 0.0, 7.029, 11.613], ["Al", 0.0, 0.733, 11.628], ["Ni", 2.025, 8.943, 11.725], ["Al", 2.025, 2.802, 11.741], ["Al", 0.0, 9.043, 12.996], ["Ni", 0.0, 2.702, 13.012], ["Al", 2.025, 6.974, 13.109], ["Ni", 2.025, 0.788, 13.124], ["Al", 0.0, 5.059, 13.26], ["Ni", 0.0, 11.43, 13.499], ["Ni", 2.025, 9.423, 14.197], ["Al", 2.025, 3.104, 14.288], ["Ni", 0.0, 7.216, 14.566], ["Al", 0.0, 1.084, 14.664], ["Al", 2.025, 11.672, 15.0], ["Ni", 2.025, 5.431, 15.039], ["Ni", 0.0, 3.522, 15.492], ["Al", 0.0, 9.712, 15.542], ["Al", 2.025, 7.713, 15.951], ["Ni", 2.025, 1.416, 16.066], ["Al", 0.0, 5.74, 16.458], ["Ni", 0.0, 11.991, 16.498], ["Ni", 2.025, 10.022, 16.87], ["Al", 2.025, 3.783, 16.936], ["Ni", 0.0, 8.028, 17.372], ["Al", 0.0, 1.824, 17.395], ["Ni", 2.025, 6.095, 17.858], ["Al", 2.025, 12.294, 17.879], ["Ni", 0.0, 4.114, 18.302], ["Al", 0.0, 10.332, 18.318], ["Al", 2.025, 8.383, 18.77], ["Ni", 2.025, 2.127, 18.793], ["Al", 0.0, 6.412, 19.248], ["Ni", 0.0, 0.164, 19.263], ["Al", 2.025, 4.436, 19.708], ["Ni", 2.025, 10.667, 19.72], ["Al", 0.0, 2.469, 20.177], ["Ni", 0.0, 8.707, 20.188], ["Al", 2.025, 0.49, 20.647], ["Ni", 2.025, 6.737, 20.645], ["Al", 0.0, 11.004, 21.106], ["Ni", 0.0, 4.768, 21.106]], "upper_crystal": {"fills_the_heights_above_A": 21.34, "vectors_A": [[-4.05, 0.0, 0.0], [0.0, -12.4828, 0.0], [2.025, -1.971, 0.4646]], "atoms_A": [["Ni", 0.0, 11.99, 16.462], ["Al", 0.0, 10.348, 18.32]]}}, "run_times": ["r²SCAN relaxation between two leads, in our DFT code (136 atoms): 13 s on one H200.", "r²SCAN transmission in our DFT code (204 atoms): 238 s on one H200.", "PBEsol transmission in our DFT code (204 atoms): 184 s on one H200.", "LAK transmission in our DFT code (204 atoms): 305 s on one H200."]}